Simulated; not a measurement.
{"property": "how strain changes a hop's barrier", "host": "In0.5Ga0.5As ordered in (001) planes", "formula": "InGaAs2", "defect": "an interstitial Mg", "symbol": "Mg_i", "method": "Plane-wave PAW DFT, in a supercell of 256 sites with one k-point away from Γ, Gaussian smearing of 0.01 eV and no symmetry, at 0 K and without vibrations, dispersion or spin–orbit coupling. The starts are the lowest form and the highest saddle of the lowest path for long-range travel that a search with elastic bands had found in r²SCAN, without strain and with an older build. r²SCAN relaxed the atoms to 0.005 eV/Å without strain, and to 0.01 at each strain of the series. The saddle, to twice those forces, came from a minimum-mode search that tested its curvature and order once but not its ends, and was mostly followed by relaxations across that mode and our own Newton steps along it. HSE06 and PBEsol each moved the atoms again, without strain. Each method has its own lattice and elastic constants, and its cutoff's middle is 450 eV in r²SCAN, 390 eV in HSE06 and 390 eV in PBEsol. Each relaxed cell was searched for lower electronic states. A strained one starts from the unstrained structure and magnetic order, so another form may come lower under strain. Dipoles come from the stress less the perfect supercell's, averaged over the defect's own symmetry. Charged formation energies have Kumagai and Oba's correction, with r²SCAN's static permittivity and its slope in the strain. Their dipoles take the band edge's own slope, in place of the program's estimated offset. A barrier is a plain difference of energies.", "known_error": "This kind missed its check against measurements. The main methods missed five measured migration volumes, all small, by 93% of their mean size on average. Only one was in a host with a gap, germanium, where r²SCAN has the right sign but over twice the size. No saddle's anisotropy was checked. A migration volume can depend on the supercell's size, mostly in oxides and Ge. In r²SCAN a larger supercell changed 13 of 77 migration volumes by over 10% and 0.5 Å³, with a median of 19% among those. Ten of them were among the 32 in oxides, and two among the five in Ge.", "definitions": "Strain and stress are positive in tension. The conventional cell's a lies along x and its b in the plane of x and y, and tensors are listed as xx, yy, zz, yz, xz and xy. The elastic dipole is minus the formation energy's slope in the strain, with the atoms' chemical potentials fixed. The relaxation volume is that energy's slope in the pressure, where 1 Å³ is 6.24 meV/GPa. It's the crystal's change of volume at a fixed number of sites. An atom's listed neighbours are only its nearest, and may leave out bonds that are over about a tenth longer. This ordered cell's [1 0 0] is zinc blende's [1 1 0]. A charged defect's values depend on where its electrons go, and have the Fermi level tied to the valence band's top unless they name the conduction band. Where a strain splits either edge, dipoles and slopes take its mean. The barrier is the saddle's energy over the lowest form's, which needn't lie beside it, and leaves out the defect's formation. The migration dipole is the saddle's less the mean over the lowest form's orientations, and a positive migration volume means that pressure raises the barrier. Under biaxial strain the crystal is a film on the named plane with a free face, and under uniaxial stress a bar along the named direction with free sides, both by linear elasticity. Slopes are for the printed orientation under each equivalent plane or direction. The series takes at each sign the one that lowers the energy most, as if the defect could turn, and does so for the form and the saddle separately, so it gives the easiest copy of this hop, which needn't be enough for long-range travel. The barrier's slopes hold only while a strain splits the lowest form's orientations by less than kT.", "notes": ["Another path's top lay within 0.15 eV of this saddle, and could come lower under strain.", "This charge needn't be the stable one at a given Fermi level.", "Without strain, one such path runs only within one plane, or any equivalent one, and the search found none as low that spreads further."], "host_crystal": {"space_group": "P-4m2", "a_b_c_Å": {"r²SCAN": [4.153, 4.153, 5.922], "HSE06": [4.16, 4.16, 5.926], "PBEsol": [4.144, 4.144, 5.903]}, "volume_per_atom_Å3": {"r²SCAN": 25.54, "HSE06": 25.64, "PBEsol": 25.35}, "bulk_modulus_GPa": {"r²SCAN": 64, "HSE06": 64, "PBEsol": 61}, "elastic_constants_in_r²SCAN_GPa": {"C11": 118, "C12": 25, "C13": 48, "C33": 99, "C44": 46, "C66": 24}, "band_gap_eV": {"r²SCAN": 0.3, "HSE06": 0.61}, "gap_under_pressure_meV_per_GPa": {"r²SCAN": 96.0, "HSE06": 103.9}}, "lowest_form": {"charge": 2, "net_spin_μB": 0, "structure_in_r²SCAN": {"point_group_within_0.04_Å": "-42m", "in_words": "One Mg lies between the sites, with 4 As at 2.56 Å, 4 Ga at 3.05 Å and 2 In at 3.11 Å.", "nearest_atoms_Å": ["Mg 0.00 0.00 0.00", "As 2.14 0.00 1.41", "As -2.14 0.00 1.41", "As 0.00 -2.14 -1.41", "As 0.00 2.14 -1.41", "Ga 2.16 -2.16 0.00", "Ga -2.16 -2.16 0.00", "Ga -2.16 2.16 0.00", "Ga 2.16 2.16 0.00", "In 0.00 0.00 3.11", "In 0.00 0.00 -3.11"]}, "Bader_charges_and_volumes_in_r²SCAN": "Mg +1.63 e and 5.9 Å³; the perfect host's As -0.80 e and 30.9 Å³; the perfect host's Ga +0.78 e and 17.3 Å³; the perfect host's In +0.83 e and 22.9 Å³", "elastic_dipole_eV": {"r²SCAN": [10.7, 10.7, 6.4, 0.0, 0.0, 0.0], "HSE06": [10.4, 10.4, 6.1, 0.0, 0.0, 0.0]}, "relaxation_volume_Å3": {"r²SCAN": 23.4, "HSE06": 22.7}, "relaxation_volume_with_the_Fermi_level_at_the_conduction_band_Å3": {"r²SCAN": 54.1, "HSE06": 56.0}}, "saddle": {"charge": 2, "net_spin_μB": 0, "structure_in_r²SCAN": {"point_group_within_0.04_Å": "m", "in_words": "One Mg lies between the sites, with 3 As at 2.49 to 2.52 Å, 2 Ga at 2.70 Å and 1 In at 2.80 Å. The host's other largest moves are In by 0.33 Å.", "nearest_atoms_Å": ["Mg 0.00 0.00 0.00", "As 1.04 0.00 2.27", "As -1.15 -2.15 -0.65", "As -1.15 2.15 -0.65", "Ga 1.07 -2.32 0.87", "Ga 1.07 2.32 0.87", "In -1.29 0.00 -2.48"]}, "Bader_charges_and_volumes_in_r²SCAN": "Mg +1.61 e and 6.5 Å³", "elastic_dipole_eV": {"r²SCAN": [11.5, 12.7, 7.4, 0.0, 2.1, 0.0], "HSE06": [11.2, 12.5, 7.1, 0.0, 2.2, 0.0]}, "relaxation_volume_Å3": {"r²SCAN": 26.6, "HSE06": 25.9}, "relaxation_volume_with_the_Fermi_level_at_the_conduction_band_Å3": {"r²SCAN": 57.4, "HSE06": 59.2}}, "hop": {"largest_moves_between_its_ends": "Mg by (2.1, 0.0, -1.4) Å", "barrier_eV": {"r²SCAN": 0.87, "HSE06": 0.88, "PBEsol": 0.79}, "migration_dipole_eV": {"r²SCAN": [0.9, 2.0, 1.1, 0.0, 2.1, 0.0], "HSE06": [0.8, 2.0, 1.0, 0.0, 2.2, 0.0], "PBEsol": [0.6, 2.0, 0.9, 0.0, 2.1, 0.0]}, "migration_volume_Å3": {"r²SCAN": 3.3, "HSE06": 3.2, "PBEsol": 3.1}, "slopes_of_the_barrier": {"meV_per_%_of_biaxial_strain": {"(0 0 1)": {"r²SCAN": -18, "HSE06": -18, "PBEsol": -17}}, "meV_per_%_of_strain_under_uniaxial_stress": {"[1 0 0]": {"r²SCAN": -3, "HSE06": -2, "PBEsol": 0}, "[0 1 0]": {"r²SCAN": -15, "HSE06": -15, "PBEsol": -15}}}, "classical_rates_with_an_assumed_prefactor_of_1e13_per_s": {"at_400_°C": {"log10_of_hops_per_s": {"r²SCAN": 6.5, "HSE06": 6.4, "PBEsol": 7.1}, "factor_at_1_GPa_of_pressure": {"r²SCAN": 0.7, "HSE06": 0.71, "PBEsol": 0.72}, "range_of_the_methods_in_decades": 0.6}}}, "agreement_of_the_methods": "Each of the defect's volumes and slopes has 2 to 3 methods. Of the 7 that aren't close to zero, they agree on every sign, and their range is a median 3% of the largest size.", "series_in_r²SCAN": {"hydrostatic_pressure": {"volume_change_%": [-1.5, 0.0, 1.5], "pressure_GPa": [1.0, 0.0, -0.92], "lowest_form": {"mean_distance_from_Mg_to_its_4_nearest_As_Å": [2.552, 2.561, 2.571]}, "saddle": {"mean_distance_from_Mg_to_its_3_nearest_As_Å": [2.501, 2.513, 2.524]}, "barrier_eV": [0.89, 0.87, 0.851]}, "biaxial_strain_on_(0 0 1)": {"strain_%": [-2.0, -1.0, 0.0, 1.0, 2.0], "stress_GPa": [-2.09, -1.0, 0.0, 0.94, 1.8], "volume_change_per_unit_strain": 1.04, "lowest_form": {"mean_distance_from_Mg_to_its_4_nearest_As_Å": [2.548, 2.555, 2.561, 2.568, 2.574]}, "saddle": {"mean_distance_from_Mg_to_its_3_nearest_As_Å": [2.497, 2.504, 2.513, 2.521, 2.529]}, "barrier_eV": [0.901, 0.887, 0.87, 0.85, 0.828]}, "uniaxial_stress_along_[1 0 0]_unless_another_is_named": {"strain_%": [-1.0, 0.0, 1.0], "stress_GPa": [-0.98, 0.0, 0.93], "volume_change_per_unit_strain": 0.51, "lowest_form": {"mean_distance_from_Mg_to_its_4_nearest_As_Å": [2.558, 2.561, 2.564]}, "saddle": {"direction": ["[1 0 0]", null, "[0 1 0]"], "mean_distance_from_Mg_to_its_3_nearest_As_Å": [2.512, 2.513, 2.518]}, "barrier_eV": [0.872, 0.87, 0.855]}}, "run_times": ["r²SCAN relaxation and search for lower states of the perfect supercell, in the DFT code (256 atoms): 312 s on 32 vCPUs (AMD EPYC).", "r²SCAN relaxation and search for lower states, in the DFT code (257 atoms): 368 s on 32 vCPUs (AMD EPYC).", "r²SCAN relaxations and searches for lower states under strain of the perfect supercell, in the DFT code, 4 runs (256 atoms): 576 to 941 s each on 32 vCPUs (AMD EPYC).", "r²SCAN relaxations and searches for lower states under strain, in the DFT code (257 atoms): 4,064 s on 32 vCPUs (AMD EPYC).", "r²SCAN saddle search and search for lower states, in the DFT code (257 atoms): 1,437 s on 32 vCPUs (AMD EPYC).", "r²SCAN saddle searches and searches for lower states under strain, in the DFT code (257 atoms): 3,287 s on 32 vCPUs (Intel Xeon).", "HSE06 relaxation and search for lower states of the perfect supercell, in the DFT code (256 atoms): 104 s on one H200.", "HSE06 relaxation and search for lower states, in the DFT code (257 atoms): 103 s on one H200.", "HSE06 saddle search and search for lower states, in the DFT code (257 atoms): 112 s on one H200.", "PBEsol relaxation and search for lower states of the perfect supercell, in the DFT code (256 atoms): 207 s on 32 vCPUs (AMD EPYC).", "PBEsol relaxation and search for lower states, in the DFT code (257 atoms): 699 s on 32 vCPUs (Intel Xeon).", "PBEsol saddle search and search for lower states, in the DFT code (257 atoms): 351 s on 32 vCPUs (AMD EPYC)."]}